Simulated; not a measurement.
{"formula": "CsFeO4", "space_group": "Pnma", "property": "orbital make-up of the electronic states", "method": {"name": "r²SCAN+U (U = 2.5 eV on Fe), with Löwdin's projections of the states", "program": "our DFT code", "known_error": "In our tests on eleven compounds of Cr to Ni, VASP's U, which acts on other orbitals than our DFT code's, gave the d states 1 to 9 points more of the valence edge, in one made the lowest empty state another band's, and moved the d states' centre up by up to 0.4 eV and the anion's p down by up to 0.6 in the five where those were compared, while another choice of orbitals often changes a share by 10 to 60% of itself."}, "notes": ["Our DFT code projects the states on free atoms' orbitals, made orthogonal by Löwdin's method, and our own script averages over energy, so counts and shares are approximate.", "A shell's centre is the mean energy of the middle 80% of its filled states, over all its element's atoms, and its marks are the means around their 10% and 90% points. Its count includes its share of the bonds, so a formally empty shell has one too.", "What a shell has below the lowest energy that is counted, as in the 2s bands of N, O and F, is left out, so its count can be short.", "Energies are from the valence-band top, and states are counted down to −12 eV, or −17 for Cs 5p. A shell may have gaps between its marks, so its centre is a mean and needn't be a level. Weight in a distant band can pull a mark far out, and the centre too.", "The U lowers the filled states of the shell that it acts on and raises the empty ones, so these figures depend on its size.", "The shares of the highest filled and the lowest empty state are means over any states that are degenerate with them. Those within 0.3 eV can differ, since a flatter band nearby can outweigh that state.", "The rest of the states lies in shells that aren't named, such as most elements' outer s, or in no orbital, as between the atoms. Most metals' empty p shells aren't projected on, so their neighbours' counts and shares take in part of that weight.", "The empty d shell of Cs isn't projected on, so the other atoms' shares take in part of that weight.", "These states are calculated without spin–orbit coupling, which would split Cs 5p.", "The remaining notes are on the crystal's structure and ground state.", "In our tests on oxides, the gap in r²SCAN with a U missed measured ones by 0.5 eV on average, and was about as often too wide as too narrow.", "r²SCAN+U can choose the wrong magnetic order, or give one to a crystal that really has none."], "caution": "The crystal's structure or ground state is in some doubt; see the notes after the results.", "structure": {"cell": {"a": 10.039, "b": 5.686, "c": 7.956}, "sites": [["Cs", "4c", 0.1952, 0.25, 0.1494], ["Fe", "4c", 0.0405, 0.25, 0.7092], ["O", "4c", 0.1291, 0.25, 0.5417], ["O", "4c", 0.3842, 0.25, 0.8332], ["O", "8d", 0.075, 0.0205, 0.819]], "relaxed_in": "r²SCAN+U (U = 2.5 eV on Fe)", "starting_structure": "a guess, made by putting other elements into another crystal's structure, and relaxing or resizing it with learned potentials"}, "values": {"filled_shells": {"Cs 5p": {"electrons_per_atom": 5.9, "centre_eV": -5.94, "lower_mark_eV": -6.4, "upper_mark_eV": -4.6}, "Fe 3d": {"electrons_per_atom": 5.7, "centre_eV": -5.31, "lower_mark_eV": -6.5, "upper_mark_eV": -3.7}, "O 2p": {"electrons_per_atom": 4.6, "centre_eV": -2.67, "lower_mark_eV": -5.5, "upper_mark_eV": -0.9}}, "shares_within_0.3_eV_of_the_valence_band_top_percent": {"O 2p": 72, "Fe 3d": 25, "the rest": 3}, "shares_within_0.3_eV_of_the_conduction_band_bottom_percent": {"O 2p": 66, "Fe 3d": 31, "the rest": 3}, "shares_of_the_highest_filled_state_percent": {"O 2p": 73, "Fe 3d": 24, "the rest": 3}, "shares_of_the_lowest_empty_state_percent": {"O 2p": 66, "Fe 3d": 32, "the rest": 3}, "other_spins_edge_below_the_valence_band_top_eV": 0.72, "other_spins_edge_above_the_conduction_band_bottom_eV": 0.75, "top_and_bottom_have_opposite_spins": false}, "ground_state": {"method": "r²SCAN+U", "program": "our DFT code", "energy_above_hull_meV_per_atom": 351, "magnetic_order": "ferromagnetic"}, "notes_on_the_results": {"notes": ["The highest energy at which Cs 5p holds most of the states is −5.82 eV, with no empty range between that and the next filled states.", "The remaining notes are on the crystal's structure and ground state.", "In its magnetic order, a distortion shifts atoms by up to 0.03 Å, which is averaged out in the structure that is given.", "The electrons with a U may settle in several states, and this is the lowest that a search found in this cell."]}, "run_times": {"this_property": ["Our DFT code, r²SCAN+U single point with density of states (24 atoms, 60 k-points, 420-point k-mesh for the density of states, spin-polarised): 4.8 min on 16 vCPUs (Intel Xeon)."]}}